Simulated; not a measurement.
{"formula": "MgFe2RuC", "space_group": "P4/mmm", "property": "electric field gradients and quadrupole couplings", "method": {"name": "r²SCAN", "program": "dft", "known_error": "In our tests on 74 crystals, none a known magnet or with a U, 83 quadrupole couplings lay typically 10% from the measured ones, but small ones can be far off, and in four salts with nearly degenerate d orbitals Fe's Mössbauer splittings were mostly 1.6 to 3 times too large."}, "notes": ["The gradients are for atoms at rest. Vzz is the tensor's principal value of largest size. A coupling is the size of eQVzz/h, for the isotope's tabulated quadrupole moment Q (Stone, IAEA, INDC(NDS)-0833, 2021).", "The gradients are those of the magnetic state, whose order, uneven filling of the orbitals or slight distortion can give a site a gradient or an asymmetry that the structure's symmetry forbids. Where it makes a site's atoms differ, the largest is given. An NQR line leaves out the hyperfine field of that order, which would split it.", "The remaining notes are on the crystal's structure and ground state.", "r²SCAN puts the magnetic metals Cr, Fe and Co too low in energy beside many of their compounds, so one that has been made can seem unstable, most of all where that element is among its competing phases.", "r²SCAN can give a metal moments that are too large, or that the real one lacks, and can choose the wrong order."], "caution": "Some of these results are doubtful; see the notes after them.", "structure": {"cell": {"a": 3.889, "c": 4.05}, "sites": [["Mg", "1a", 0, 0, 0], ["Fe", "2e", 0, 0.5, 0.5], ["Ru", "1c", 0.5, 0.5, 0], ["C", "1d", 0.5, 0.5, 0.5]], "relaxed_in": "r²SCAN", "starting_structure": "a calculated one from the Alexandria database"}, "values": {"sites": {"Mg": {"Vzz_1e21_V_per_m2": 1.03, "asymmetry": 0.49, "Vzz_axis": "along c", "isotope": "25Mg", "quadrupole_coupling_size_MHz": 4.95, "highest_NQR_line_MHz": 1.42}, "Fe": {"Vzz_1e21_V_per_m2": -12.3, "asymmetry": 0.53}, "Ru": {"Vzz_1e21_V_per_m2": -9.98, "asymmetry": 0.29, "isotope": "101Ru", "quadrupole_coupling_size_MHz": 111, "highest_NQR_line_MHz": 32.8}, "C": {"Vzz_1e21_V_per_m2": -0.3, "asymmetry": 0.31}}}, "ground_state": {"method": "r²SCAN", "program": "dft", "energy_above_hull_meV_per_atom": 116, "magnetic_order": "antiferromagnetic"}, "notes_on_the_results": {"notes": ["At Fe, Ru and C, a coarser mesh of k-points may change the gradient by up to a quarter, or by 0.04 × 10²¹ V/m² where it is small.", "The remaining notes are on the crystal's structure and ground state.", "In its magnetic order, a distortion strains the crystal by up to 1.3%, which is averaged out in the structure that is given."]}, "run_times": {"this_property": ["r²SCAN single point with electric field gradients, 2 runs (10 atoms, spin-polarised): 1.7 min (1,408 k-points) and 3.5 min (3,300 k-points) on 16 vCPUs (Intel Xeon)."]}}